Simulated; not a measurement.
{"formula": "NbMn2Rh3", "space_group": "Cmmm", "property": "orbital make-up of the electronic states", "method": {"name": "r²SCAN, with Löwdin's projections of the states", "program": "our DFT code", "known_error": "In our tests on 61 crystals, our DFT code and VASP agreed within 0.05 eV on a centre and 1 point on a share nine times in ten, but another choice of orbitals often changes a share by 10 to 60% of itself, and typically moves a centre by 0.1 eV, or by 0.3 for an early metal's d and 0.7 for a metal's p."}, "notes": ["Our DFT code projects the states on free atoms' orbitals, made orthogonal by Löwdin's method, and our own script averages over energy, so counts and shares are approximate.", "A shell's centre is the mean energy of the middle 80% of its filled states, over all its element's atoms, and its marks are the means around their 10% and 90% points. Its count includes its share of the bonds, so a formally empty shell has one too.", "Energies are from the Fermi level, and states are counted down to −12 eV, or −17 for Nb 4d. A shell may have gaps between its marks, so its centre is a mean and needn't be a level. Weight in a distant band can pull a mark far out, and the centre too.", "Densities of states are of both spins, and are converged to about 5%, except beside narrow peaks and in dips. Those at the Fermi level are averaged over about 0.1 eV, so beside a steep edge they take in its tail.", "The rest of the states lies in shells that aren't named, such as most elements' outer s, or in no orbital, as between the atoms. Most metals' empty p shells aren't projected on, so their neighbours' counts and shares take in part of that weight.", "The remaining notes are on the crystal's structure and ground state.", "r²SCAN can give a metal moments that are too large, or that the real one lacks, and can choose the wrong order.", "r²SCAN's large moments on Mn made several metals' volumes over 5% too large in our tests."], "values": {"filled_shells": {"Nb 4d": {"electrons_per_atom": 4.1, "centre_eV": -3.65, "lower_mark_eV": -5.5, "upper_mark_eV": -1.0}, "Mn 3d": {"electrons_per_atom": 5.5, "centre_eV": -3.13, "lower_mark_eV": -5.0, "upper_mark_eV": -1.5}, "Rh 4d": {"electrons_per_atom": 8.4, "centre_eV": -3.29, "lower_mark_eV": -5.1, "upper_mark_eV": -1.5}}, "states_at_the_fermi_level_per_eV_per_atom": 0.46, "mean_states_per_eV_per_atom_in_ranges_from_the_fermi_level": {"−1.5 to 0 eV": 0.54, "−0.3 to 0 eV": 0.28, "0 to 0.3 eV": 0.51, "0 to 1.5 eV": 0.94}, "shares_at_the_fermi_level_percent": {"Rh 4d": 40, "Nb 4d": 29, "Mn 3d": 12, "the rest": 18}, "states_at_the_fermi_level_per_eV_per_atom_of_its_element": {"Nb 4d": 0.8, "Mn 3d": 0.17, "Rh 4d": 0.37}}, "structure": {"cell": {"a": 4.397, "b": 13.175, "c": 6.145}, "sites": [["Nb", "4i", 0, 0.34, 0], ["Mn", "2a", 0, 0, 0], ["Mn", "2d", 0, 0, 0.5], ["Mn", "4j", 0, 0.3324, 0.5], ["Rh", "4l", 0, 0.5, 0.2536], ["Rh", "8n", 0, 0.1687, 0.2467]], "relaxed_in": "r²SCAN", "starting_structure": "a calculated one from the Alexandria database"}, "ground_state": {"method": "r²SCAN", "program": "our DFT code", "energy_above_hull_meV_per_atom": 0, "magnetic_order": "ferromagnetic"}, "notes_on_the_results": {"notes": ["Within 1.5 eV of the Fermi level the density of states, per eV and atom and averaged over about 0.1 eV, is highest (1.23) at +0.75 eV. Within 1.5 eV of the Fermi level it is lowest (0.22) at −0.25 eV."]}, "run_times": {"this_property": ["Our DFT code, r²SCAN single point with density of states (12 atoms, 486 k-points, 2,816-point k-mesh for the density of states, spin-polarised): 2.6 min on 16 vCPUs (Intel Xeon)."]}}